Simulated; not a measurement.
{"title": "Selective deposition: HfCl₄ [hafnium tetrachloride] on a layer of the inhibitor nPrCOOH [butanoic acid] on amorphous SiO₂ with 4.1 OH per nm²", "layer": {"each_molecule_binds_by": "nPrCOOH + OH* → C₄H₇O₂* + H₂O", "molecules_in_the_full_cell": 5, "molecules_per_nm2": 3.4, "note": "The layer is taken as given here, whether or not it would form and last at a process's temperature."}, "notation": "A star marks what is bound to the surface, and an inhibitor's group is written as its formula in square brackets.", "series": [{"series": "Selective deposition: HfCl₄ [hafnium tetrachloride] on a layer of nPrCOOH [butanoic acid] on each surface", "what_changes": "the surface"}, {"series": "Selective deposition: each precursor on a layer of nPrCOOH [butanoic acid] on amorphous SiO₂ with 4.1 OH per nm²", "what_changes": "the precursor"}, {"series": "Selective deposition: HfCl₄ [hafnium tetrachloride] on a layer of each inhibitor on amorphous SiO₂ with 4.1 OH per nm²", "what_changes": "the inhibitor"}], "method": {"slab": "The slab was cut from a glass that the learned potential PET-MAD-S 1.6 quenched from the melt, and that r²SCAN+rVV10 relaxed to zero stress. Its lower part is held, and the cut bonds there are capped with H or OH. That potential chose which silanols to condense, and annealed the top, and r²SCAN+rVV10 then chose among several forms. Learned potentials proposed the layer's packing. For this record DFT relaxed all but the 34 held atoms of the slab's 156 (Si₂₉C₂₀H₄₂O₆₅), in a periodic cell of 12.05 by 12.04 Å at 91° (1.45 nm²) that is 27.5 Å high. Those atoms and that height are the full layer's.", "dft": "Plane-wave PAW DFT, with a cutoff of 540 eV (around which the plane waves fade out), the Γ point alone, Gaussian smearing of 0.01 eV and a dipole correction. Each gas is one molecule in a box, at the same cutoff. Structures were converged on r²SCAN+rVV10's own forces, to 0.05 eV/Å, or at worst 0.1, unless a doubt says otherwise, by our optimiser, in which a learned potential only chooses the next point. Each energy is then a single point with a search for lower electronic states, magnetic ones included. The values in HSE06-D3(BJ), optB88-vdW, rev-vdW-DF2 and ωB97M-V are such single points on r²SCAN+rVV10's structures, and not those methods' own minima or saddles.", "search": "The structures were proposed by the potential PET-MAD (PET-MAD-S 1.6, learned from r²SCAN without spin), with D3(BJ) added. For binding, the whole precursor was dropped on the layer from up to 32 starts, and the lowest were briefly annealed with the layer. A reaction's own start counts as bound too, unless the potential's way in to it has a hump that would hinder it. A lower start behind such a hump is noted, or listed as a reaction if it binds by over 1.8 eV. Each search's energies count from the lowest, in DFT, of a few forms of the layer alone, among them any lower one that it had itself made. These reactions were searched, unless a note says otherwise: the sort that is fastest on the clean face and up to two others, at the roomiest places that the layer leaves, and the likeliest of a few sorts of attack on the inhibitor. For each, the precursor was lowered into the layer from up to 32 starts, held with its bonds half made, and annealed. The lowest structures were climbed to saddles, or scanned along those bonds. Where the top was low, the precursor was also drawn back out by stages, to look for a higher point on its way in. DFT then converged the best path's top and its products, but didn't follow the path between them. A saddle has a negative curvature in DFT along the reacting bonds, and may have soft unstable motions besides. Where none was reached, the top is a structure that springs held, without the springs' energy, which can lie above or below the true saddle. Where the way in has a top too, the values are for the one whose free energy at 500 K is estimated to be higher, and each rate takes whichever is higher by its own method and temperature. A second learned potential also annealed some of the best structures, and its structure is used where DFT found that clearly lower. Where that had lowered a saddle much, its products were also relaxed from there, and are given if they're clearly lower. A lower pose or path, or another reaction altogether, may exist.", "warnings": "The optimiser's points go through the program's interface for dynamics, which can warn of a trajectory's energy whenever the search jumps to an unrelated structure. A real change of electronic state at a given structure shows against its single point, and is then listed as a doubt.", "states": "All of these are r²SCAN+rVV10's, unless a key names another method. An atom's number is its place in the cell, and a bonded neighbour is any atom within about 1.3 times the sum of the covalent radii, which at a saddle can be a mere contact. Energies count from the surface before the step, with any arriving gas far away. A slab's gap and edges are those of the whole thin slab at its k-points, surface states and underside included, so they aren't the material's own. The dipole is the whole cell's, and is positive where its positive end is on top. The room above a site is the mean distance to the inhibitors' nearest heavy atom from points 1.5, 3 and 4.5 Å above it, each counted up to 6 Å. Positions are those of the precursor and the atoms that hold it, with the vacuum along +z.", "rates": "Rates are by transition-state theory, from each named method's energies on r²SCAN+rVV10's structures, with a value for each temperature. The spread is the range of the methods' logarithms. rev-vdW-DF2 and optB88-vdW are close kin, so their agreement shows little. Gases are ideal, with their translation, rigid rotation, symmetry number and spin. Calculated vibrations are r²SCAN+rVV10's harmonic ones, of the whole molecule and of the surface's light atoms that it engages. A small imaginary one counts as real, and any under 50 cm⁻¹ is raised to that. Vibrations from the clean face are r²SCAN+rVV10's harmonic ones for the same sort of state without the inhibitor, so they leave out any entropy that crowding takes. Estimated vibrations come from a rule of ours, which turns a gas's rigid motions into soft vibrations and is fitted to calculated ones, so their prefactors are only typical ones. On 919 calculated states, most of them outside that fit, it misses the free energy's thermal part by 12% on average (about 13-fold in a rate at 280 °C), and by far more with bulky ligands, so it's shifted to match a like calculated state where there is one. Every site is taken to cover 0.2 nm², to match the calculated one, to ignore its neighbours and to trap each molecule that strikes it while it's empty. Desorption follows from that by detailed balance. “At once” marks a constant over kT/h, about 10¹³ s⁻¹, where this theory fails and no spread is given. A reaction's rate is how fast an unreacted site is converted for good, if that were its only reaction. A product can fall back until its by-product leaves, or until a further step uses it up, which is assumed to take a second. Only the time that a site spends unreacted is counted, so a rate can exceed that step's. The rate includes the wait for a molecule, so it can't exceed the collisions, and methods that all reach that limit may still differ on the barrier. Tunnelling, other conformers and a weakly bound molecule's free gliding are left out, so the spread isn't the whole error. These are single steps on an ideal face, and not rates of growth."}, "known_errors": ["This method's transition states missed our check against measurements: r²SCAN+rVV10 put 18 of 19, mostly of small molecules on silicon and metals, lower against the gas than experiments do, and was off by 0.38 eV on average (76% of their mean size, or 3.7 decades in a rate at 250 °C), and rev-vdW-DF2 by 0.30 eV (59%). A second check judged r²SCAN+rVV10's mean errors by pass marks that we fixed beforehand. Its measurements are mostly of small molecules, and its desorptions mostly of weakly bound ones, near 200 K. The 55 free-energy barriers to desorption from metals were 22% off, mostly too high, which passes, but is no better than guessing one value for all (rev-vdW-DF2 was 30% off, mostly too low, and misses). Without Au and Ag r²SCAN+rVV10's error is 32%, which would miss. The 31 on bare oxides and graphite were 18% off, which passes (rev-vdW-DF2 was 29% off, and misses). The 20 prefactors of desorption were 1.5 decades off, mostly too high, which only just passes, but is no better than guessing one value for all. The 16 free-energy barriers to a first reaction on metals were 26% off, mostly too low, which misses (rev-vdW-DF2 was 26% off, mostly too low, and misses). The 14 free-energy barriers to a layer's decomposition on metals were 51% off, mostly too high, which misses, and is no better than guessing one value for all (rev-vdW-DF2 was 50% off, and misses). The worst was four times too high, in a perfect layer that left its fragments no free site, and 3 more layers gave no value. The 10 chances that a precursor reacts at a collision were 4.2 decades off, too high in 8, which misses, and is no better than guessing one value for all (rev-vdW-DF2 was 4.0 decades off, too high in 8, and misses). About half of those references are our estimates from the dose that saturates a face, whereas the calculation is for its best site. The 12 chances that H₂ or CH₄ reacts at a collision with a metal were 1.6 decades off, too high in 12, which passes (rev-vdW-DF2 was 1.0 decades off, too high in 10, and passes). The 43 full layers' densities were 27% off, which misses. On metals the outcome was right for 42 of 43 molecules that react on heating, and 18 of 27 that leave whole, which misses. Another 5 of its slowest cases hadn't ended. No rate was checked for a precursor of Mo, Ru or Hf, on a native oxide, or for any precursor on a layer.", "The layer is one packing in a small periodic cell, on an ideal slab, and a missing molecule repeats in every cell. A real layer has a range of gaps, and boundaries and dirt, and can spread aside to make room. A co-reactant can also change it, as by hydrolysing a silane's remaining ligands. So these numbers don't say whether a real film grows. No barrier in a layer has been checked against a measurement.", "Forty cases on layers were searched again, from another seed and with twice the effort. In r²SCAN+rVV10, 76 bound states moved by 0.06 eV on average (5% of the binding), and three were lower by 0.2 to 0.9 eV. 126 reactions' tops moved by 0.15 eV (13% of their mean distance from the gas's level): 12 were lower by 0.2 to 1.3 eV, and 14 higher by 0.2 to 1.0. So the fastest rate at 250 °C moved over a hundredfold on 17 of 75 faces. Both searches share their potentials and their rules for sites, and can miss the same path.", "Outside the rates, energies are electronic ones, extrapolated to no smearing, with no zero-point, thermal or entropy terms and no spin–orbit coupling. They hold for this slab and coverage, and the slab's size wasn't varied for this case.", "These are calculated steps on ideal slabs, and no forecast of whether or where a film grows, even where the methods agree. A rule that we built on such steps called 22 of 50 published cases of selective deposition rightly (44%), where always saying “no selectivity” gets 25.", "The SiO₂ slab isn't in its lowest form. The values here count from the slab as it was prepared, unless they say otherwise."], "doubts": ["This is one patch of 1.5 nm² of one glass, whose sites differ from each other and from other patches'. It has strained small rings, and hollows about 5 Å deep."], "on_the_full_layer": {"the_layer_alone": {"room_above_the_roomiest_site_Å": 3.4, "gap_eV": {"r²SCAN+rVV10": 5.04, "HSE06-D3(BJ)": 6.45}, "band_edges_from_the_vacuum_eV": {"r²SCAN+rVV10": {"highest_filled": -6.74, "lowest_empty": -1.71}, "HSE06-D3(BJ)": {"highest_filled": -7.64, "lowest_empty": -1.19}}, "dipole_e_Å": -0.05}, "binding": {"value": {"quantity": "adsorption energy of the whole precursor, which is negative where it binds", "eV": {"r²SCAN+rVV10": -1.65, "HSE06-D3(BJ)": -1.65, "optB88-vdW": -1.67, "rev-vdW-DF2": -1.37, "ωB97M-V": -1.79}, "agreement": "The slab's 5 methods with dispersion agree on the sign, and span 0.42 eV, or 25% of r²SCAN+rVV10's value."}, "held_by": "bonding of its Hf to an inhibitor's O", "shortest_distances_Å": {"its Hf to an inhibitor's O": 2.19}, "height_of_its_Hf_above_the_undisturbed_layer's_highest_heavy_atom_Å": -1.6, "bader_charge_of_the_bound_molecule_e": -0.08}, "reactions": [{"sort": "exchange of its Cl with the face's O–H", "equation": "O–H* + HfCl₄ → O–HfCl₃* + HCl"}, {"sort": "an attack at the O that anchors the inhibitor, with a ligand going to the face's Si", "equation": "[C₄H₇O₂]* + HfCl₄ → Cl* + [C₄H₇O₂]HfCl₃"}], "rates": {"celsius": [150, 250, 350], "gas_pressure_Pa": 10, "log10_collisions_with_a_site_per_second": [4.2, 4.1, 4.1], "the_whole_molecule": {"vibrations": "estimated", "entropy_of_adsorption_J_per_mol_K_at_250_C_and_1_bar": -193, "desorption": {"log10_prefactor_per_second_at_250_C": 18.0, "arrhenius_activation_energy_eV_at_250_C": {"r²SCAN+rVV10": 1.66, "rev-vdW-DF2": 1.37, "optB88-vdW": 1.67, "HSE06-D3(BJ)": 1.65, "ωB97M-V": 1.79}, "log10_rate_constant_per_second": {"r²SCAN+rVV10": [-1.8, 2.0, 4.6], "rev-vdW-DF2": [1.6, 4.8, 6.9], "optB88-vdW": [-1.9, 1.9, 4.5], "HSE06-D3(BJ)": [-1.7, 2.1, 4.6], "ωB97M-V": [-3.4, 0.7, 3.5], "spread": [5.0, 4.1, 3.4]}}, "log10_share_of_sites_taken_if_it_did_not_react": {"r²SCAN+rVV10": [0.0, 0.0, -0.6], "rev-vdW-DF2": [0.0, -0.7, -2.8], "optB88-vdW": [0.0, 0.0, -0.5], "HSE06-D3(BJ)": [0.0, 0.0, -0.6], "ωB97M-V": [0.0, 0.0, -0.1], "spread": [0.0, 0.7, 2.7]}}, "reactions": [{"equation": "O–H* + HfCl₄ → O–HfCl₃* + HCl"}, {"equation": "[C₄H₇O₂]* + HfCl₄ → Cl* + [C₄H₇O₂]HfCl₃, where the inhibitor's group is in square brackets", "vibrations": "estimated", "over_its_transition_state_from_the_bound_molecule": {"log10_prefactor_per_second_at_250_C": 13.1, "arrhenius_activation_energy_eV_at_250_C": {"r²SCAN+rVV10": 1.6, "rev-vdW-DF2": 1.54, "optB88-vdW": 1.54, "HSE06-D3(BJ)": 1.61, "ωB97M-V": 1.53}, "log10_rate_constant_per_second": {"r²SCAN+rVV10": [-5.9, -2.3, 0.2], "rev-vdW-DF2": [-5.2, -1.7, 0.7], "optB88-vdW": [-5.3, -1.8, 0.6], "HSE06-D3(BJ)": [-6.0, -2.4, 0.1], "ωB97M-V": [-5.1, -1.6, 0.7], "spread": [0.9, 0.8, 0.6]}}, "log10_reverse_rate_constant_per_second": {"r²SCAN+rVV10": [-1.2, 1.5, 3.4], "rev-vdW-DF2": [-1.5, 1.3, 3.2], "optB88-vdW": [-0.8, 1.8, 3.6], "HSE06-D3(BJ)": [-1.5, 1.3, 3.2], "ωB97M-V": [-0.2, 2.4, 4.1], "spread": [1.3, 1.1, 0.9]}, "log10_chance_that_a_colliding_molecule_reacts_before_it_leaves": {"r²SCAN+rVV10": [-4.2, -4.3, -4.4], "rev-vdW-DF2": [-6.9, -6.5, -6.2], "optB88-vdW": [-3.4, -3.7, -3.8], "HSE06-D3(BJ)": [-4.3, -4.4, -4.5], "ωB97M-V": [-1.8, -2.4, -2.7], "spread": [5.1, 4.1, 3.5]}, "log10_rate_per_site_per_second_if_it_were_the_only_reaction": {"r²SCAN+rVV10": [-5.9, -2.3, -0.4], "rev-vdW-DF2": [-5.2, -2.5, -2.2], "optB88-vdW": [-5.3, -1.8, 0.1], "HSE06-D3(BJ)": [-6.0, -2.4, -0.5], "ωB97M-V": [-5.2, -1.6, 0.6], "spread": [0.8, 0.9, 2.8]}}]}}, "on_the_layer_with_one_molecule_missing": {"the_layer_alone": {"room_above_the_roomiest_site_Å": 3.6, "gap_eV": {"r²SCAN+rVV10": 4.82, "HSE06-D3(BJ)": 6.23}, "band_edges_from_the_vacuum_eV": {"r²SCAN+rVV10": {"highest_filled": -6.58, "lowest_empty": -1.76}, "HSE06-D3(BJ)": {"highest_filled": -7.49, "lowest_empty": -1.26}}, "dipole_e_Å": 0.1}, "binding": {"value": {"quantity": "adsorption energy of the whole precursor, which is negative where it binds", "eV": {"r²SCAN+rVV10": -1.84, "HSE06-D3(BJ)": -1.74, "optB88-vdW": -1.78, "rev-vdW-DF2": -1.53, "ωB97M-V": -1.98}, "agreement": "The slab's 5 methods with dispersion agree on the sign, and span 0.45 eV, or 24% of r²SCAN+rVV10's value."}, "held_by": "bonding of its Hf to an inhibitor's O and hydrogen bonding of its Cl to the face's H", "shortest_distances_Å": {"its Cl to the face's H": 2.31, "its Hf to an inhibitor's O": 2.2}, "height_of_its_Hf_above_the_undisturbed_layer's_highest_heavy_atom_Å": -1.6, "bader_charge_of_the_bound_molecule_e": -0.06}, "reactions": [{"sort": "exchange of its Cl with the face's O–H", "equation": "O–H* + HfCl₄ → O–HfCl₃* + HCl"}, {"sort": "an attack at the O that anchors the inhibitor, with a ligand going to the face's Si", "equation": "[C₄H₇O₂]* + HfCl₄ → Cl* + [C₄H₇O₂]HfCl₃"}], "rates": {"celsius": [150, 250, 350], "gas_pressure_Pa": 10, "log10_collisions_with_a_site_per_second": [4.2, 4.1, 4.1], "the_whole_molecule": {"vibrations": "estimated", "entropy_of_adsorption_J_per_mol_K_at_250_C_and_1_bar": -193, "desorption": {"log10_prefactor_per_second_at_250_C": 18.0, "arrhenius_activation_energy_eV_at_250_C": {"r²SCAN+rVV10": 1.89, "rev-vdW-DF2": 1.58, "optB88-vdW": 1.83, "HSE06-D3(BJ)": 1.8, "ωB97M-V": 2.03}, "log10_rate_constant_per_second": {"r²SCAN+rVV10": [-4.5, -0.2, 2.7], "rev-vdW-DF2": [-0.9, 2.7, 5.2], "optB88-vdW": [-3.8, 0.3, 3.2], "HSE06-D3(BJ)": [-3.4, 0.7, 3.5], "ωB97M-V": [-6.2, -1.6, 1.6], "spread": [5.3, 4.3, 3.6]}}, "log10_share_of_sites_taken_if_it_did_not_react": {"r²SCAN+rVV10": [0.0, 0.0, 0.0], "rev-vdW-DF2": [0.0, 0.0, -1.1], "optB88-vdW": [0.0, 0.0, -0.1], "HSE06-D3(BJ)": [0.0, 0.0, -0.1], "ωB97M-V": [0.0, 0.0, 0.0], "spread": [0.0, 0.0, 1.1]}}, "reactions": [{"equation": "O–H* + HfCl₄ → O–HfCl₃* + HCl"}, {"equation": "[C₄H₇O₂]* + HfCl₄ → Cl* + [C₄H₇O₂]HfCl₃, where the inhibitor's group is in square brackets", "vibrations": "estimated", "over_its_transition_state_from_the_bound_molecule": {"log10_prefactor_per_second_at_250_C": 13.1, "log10_rate_constant_per_second": {"r²SCAN+rVV10": [-9.9, -5.5, -2.5], "rev-vdW-DF2": [-8.5, -4.4, -1.6], "optB88-vdW": [-9.1, -4.8, -2.0], "HSE06-D3(BJ)": [-9.6, -5.3, -2.3], "ωB97M-V": [-10.4, -5.9, -2.9], "spread": [1.9, 1.5, 1.3]}}, "log10_rate_per_site_per_second_if_it_were_the_only_reaction": {"r²SCAN+rVV10": [-9.9, -5.5, -2.5], "rev-vdW-DF2": [-8.5, -4.4, -2.7], "optB88-vdW": [-9.1, -4.8, -2.0], "HSE06-D3(BJ)": [-9.6, -5.3, -2.4], "ωB97M-V": [-10.4, -5.9, -2.9], "spread": [1.9, 1.5, 0.9]}}]}}, "run_times": ["annealing of the layer with the learned potential PET-MAD and D3(BJ), 2 runs (145 to 156 atoms): 395 to 523 s each on 16 vCPUs (AMD EPYC, Intel Xeon).", "search for the precursor's poses on the layer with the learned potential PET-MAD and D3(BJ), 2 runs (150 to 161 atoms): 939 to 1,227 s each on 16 vCPUs (AMD EPYC).", "search for the precursor's reaction in the layer with the learned potential PET-MAD and D3(BJ), 4 runs (150 to 161 atoms): 3,152 to 5,467 s each on 16 vCPUs (AMD EPYC).", "r²SCAN+rVV10 relaxation of a molecule in the DFT code, with the learned potential PET-MAD choosing the steps, 3 runs (2 to 17 atoms): 15 to 173 s each on 8 vCPUs (AMD EPYC).", "r²SCAN+rVV10 single point of a molecule in the DFT code, with a search for lower electronic states, 3 runs (2 to 17 atoms): 16 to 62 s each on 8 vCPUs (AMD EPYC).", "r²SCAN+rVV10 relaxation, with the learned potential PET-MAD choosing the steps, 31 runs (133 to 161 atoms): 31 to 516 s each on 16 vCPUs (AMD EPYC, Intel Xeon).", "anneals by molecular dynamics, and relaxations with a learned potential, and not DFT, 6 runs (150 to 161 atoms): 131 to 183 s each on one shared H100.", "r²SCAN+rVV10 single point, with a search for lower electronic states, 19 runs (133 to 161 atoms): 60 to 409 s each on 16 vCPUs (AMD EPYC, Intel Xeon).", "r²SCAN+rVV10 search for a saddle in the DFT code, with the learned potential PET-MAD choosing the steps, 8 runs (150 to 161 atoms): 76 to 383 s each on 16 vCPUs (AMD EPYC, Intel Xeon).", "r²SCAN+rVV10 relaxation of a molecule in the DFT code, with the learned potential PET-MAD choosing the steps, 2 runs (17 atoms): 79 to 85 s each on 16 vCPUs (Intel Xeon).", "r²SCAN+rVV10 single point of a molecule in the DFT code, with a search for lower electronic states, 2 runs (17 atoms): 63 to 201 s each on 16 vCPUs (AMD EPYC, Intel Xeon).", "rev-vdW-DF2 single point, with a search for lower electronic states, 4 runs (133 to 156 atoms): 45 to 152 s each on 16 vCPUs (AMD EPYC, Intel Xeon).", "optB88-vdW single point, with a search for lower electronic states, 4 runs (133 to 156 atoms): 47 to 107 s each on 16 vCPUs (AMD EPYC, Intel Xeon).", "HSE06-D3(BJ) single point, with a search for lower electronic states, 4 runs (133 to 156 atoms): 180 to 567 s each on 16 vCPUs (AMD EPYC, Intel Xeon).", "ωB97M-V single point, with a search for lower electronic states, 4 runs (133 to 156 atoms): 445 to 2,084 s each on 16 vCPUs (AMD EPYC, Intel Xeon).", "rev-vdW-DF2 single point of a molecule in the DFT code, with a search for lower electronic states, 3 runs (2 to 17 atoms): 15 to 40 s each on 8 vCPUs (AMD EPYC).", "optB88-vdW single point of a molecule in the DFT code, with a search for lower electronic states, 3 runs (2 to 17 atoms): 11 to 40 s each on 8 vCPUs (AMD EPYC).", "HSE06-D3(BJ) single point of a molecule in the DFT code, with a search for lower electronic states, 2 runs (2 to 5 atoms): 14 to 31 s each on 8 vCPUs (AMD EPYC).", "ωB97M-V single point of a molecule in the DFT code, with a search for lower electronic states, 2 runs (2 to 5 atoms): 35 to 54 s each on 8 vCPUs (AMD EPYC).", "rev-vdW-DF2 single point of a molecule in the DFT code, with a search for lower electronic states (17 atoms): 80 s on 16 vCPUs (Intel Xeon).", "optB88-vdW single point of a molecule in the DFT code, with a search for lower electronic states (17 atoms): 58 s on 16 vCPUs (Intel Xeon).", "HSE06-D3(BJ) single point of a molecule in the DFT code, with a search for lower electronic states, 2 runs (17 atoms): 40 to 128 s each on 16 vCPUs (AMD EPYC, Intel Xeon).", "ωB97M-V single point of a molecule in the DFT code, with a search for lower electronic states, 2 runs (17 atoms): 367 to 539 s each on 16 vCPUs (Intel Xeon).", "rev-vdW-DF2 single points on 7 structures in the DFT code, with a search for lower electronic states, 2 runs (150 to 161 atoms): 1,175 to 1,400 s each on 16 vCPUs (Intel Xeon).", "optB88-vdW single points on 7 structures in the DFT code, with a search for lower electronic states, 2 runs (150 to 161 atoms): 398 to 1,016 s each on 16 vCPUs (AMD EPYC, Intel Xeon).", "HSE06-D3(BJ) single points on 7 structures in the DFT code, with a search for lower electronic states, 2 runs (150 to 161 atoms): 1,460 to 1,899 s each on 16 vCPUs (AMD EPYC).", "ωB97M-V single points on 7 structures in the DFT code, with a search for lower electronic states, 2 runs (150 to 161 atoms): 6,980 to 13,514 s each on 16 vCPUs (AMD EPYC, Intel Xeon).", "r²SCAN+rVV10 force constants by finite differences in the DFT code, 4 runs (145 to 161 atoms): 736 to 1,388 s each on 16 vCPUs (AMD EPYC, Intel Xeon).", "r²SCAN+rVV10 force constants by finite differences in the DFT code (5 atoms): 127 s on 8 vCPUs (AMD EPYC).", "search for a free molecule's chelates with the learned potential PET-MAD and D3(BJ), 2 runs (17 atoms): 53 to 59 s each on 8 vCPUs (AMD EPYC, Intel Xeon)."]}